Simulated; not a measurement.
{"formula": "Sc3Fe", "space_group": "Cmcm", "property": "plasma frequency and Fermi velocity", "method": {"name": "r²SCAN", "program": "The DFT code and BoltzTraP2 26.3.1", "known_error": "In our tests on 28 metals, its plasma frequencies missed the measured ones by 13% in the median and were mostly too high, most of all in the magnets Fe and FeSn, at 1.7 and 2.6 times the measured."}, "notes": ["BoltzTraP2 interpolated the bands from 238 irreducible k-points. The sums over the Fermi surface are at 300 K, without spin–orbit coupling. The plasma frequency is Drude's, unscreened. All electrons are taken to have one mean free path λ, which isn't calculated. Correlations that make electrons heavier are left out.", "These are the figures of the magnetic order that is given, and can change much with that order.", "The remaining notes are on the crystal's structure and ground state.", "r²SCAN puts the magnetic metals Cr, Fe and Co too low in energy beside many of their compounds, so one that has been made can seem unstable, most of all where that element is among its competing phases.", "r²SCAN can give a metal moments that are too large, or that the real one lacks, and can choose the wrong order."], "caution": "The crystal's structure or ground state is in some doubt; see the notes after the results.", "structure": {"cell": {"a": 3.487, "b": 11.304, "c": 8.444}, "sites": [["Sc", "4c", 0, 0.0673, 0.25], ["Sc", "8f", 0, 0.3581, 0.0613], ["Fe", "4c", 0, 0.7416, 0.25]], "relaxed_in": "r²SCAN", "starting_structure": "a calculated one from the Alexandria database"}, "values": {"plasma_frequency_eV": 1.45, "rms_fermi_velocity_1e5_m_per_s": 1.52, "resistivity_times_mean_free_path_1e-16_ohm_m2": 39.4, "lowest_plasma_frequency_eV": 1.27, "highest_plasma_frequency_eV": 1.67, "resistivity_times_mean_free_path_along_best_axis_1e-16_ohm_m2": 30.5, "resistivity_times_mean_free_path_along_worst_axis_1e-16_ohm_m2": 57.4}, "ground_state": {"method": "r²SCAN", "program": "dft", "energy_above_hull_meV_per_atom": 80, "magnetic_order": "antiferromagnetic"}, "notes_on_the_results": {"notes": ["The plasma frequency is 1.67 eV along a, 1.39 along b and 1.27 along c, with a root mean square of 1.45. On their own k-mesh, these sums have 0.72 states per eV and atom at the Fermi level.", "The resistivity times λ is 30.5 × 10⁻¹⁶ Ω m² along a, 38.4 along b and 57.4 along c, with a harmonic mean of 39.4.", "The remaining notes are on the crystal's structure and ground state.", "Against the structure on which the magnetic orders were first compared, the lowest one's relaxation strains the crystal by up to 3.0%."]}, "run_times": {"this_property": ["r²SCAN single point with band energies, 3 runs (8 atoms, 576 k-points, spin-polarised): from 35 s (bands at 88 k-points) to 49 s (bands at 238 k-points) on 16 vCPUs (AMD EPYC), summing to 2.1 min.", "BoltzTraP2, band interpolation and Boltzmann transport, 2 runs (8 atoms, 14 bands): 4 s (238 irreducible k-points) and 5 s (88 irreducible k-points) on 4 vCPUs (AMD EPYC).", "Together these used 34 vCPU-minutes."]}}